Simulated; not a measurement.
{"formula": "V4MnFe3", "space_group": "P4/mmm", "property": "orbital make-up of the electronic states", "method": {"name": "r²SCAN, with Löwdin's projections of the states", "program": "our DFT code", "known_error": "In our tests on 61 crystals, our DFT code and VASP agreed within 0.05 eV on a centre and 1 point on a share nine times in ten, but another choice of orbitals often changes a share by 10 to 60% of itself, and typically moves a centre by 0.1 eV, or by 0.3 for an early metal's d and 0.7 for a metal's p."}, "notes": ["Our DFT code projects the states on free atoms' orbitals, made orthogonal by Löwdin's method, and our own script averages over energy, so counts and shares are approximate.", "A shell's centre is the mean energy of the middle 80% of its filled states, over all its element's atoms, and its marks are the means around their 10% and 90% points. Its count includes its share of the bonds, so a formally empty shell has one too.", "Energies are from the Fermi level, and states are counted down to −12 eV, or −17 for V 3d. A shell may have gaps between its marks, so its centre is a mean and needn't be a level. Weight in a distant band can pull a mark far out, and the centre too.", "Densities of states are of both spins, and are converged to about 5%, except beside narrow peaks and in dips. Those at the Fermi level are averaged over about 0.1 eV, so beside a steep edge they take in its tail.", "The rest of the states lies in shells that aren't named, such as most elements' outer s, or in no orbital, as between the atoms. Most metals' empty p shells aren't projected on, so their neighbours' counts and shares take in part of that weight.", "The remaining notes are on the crystal's structure and ground state.", "r²SCAN puts the magnetic metals Cr, Fe and Co too low in energy beside many of their compounds, so one that has been made can seem unstable, most of all where that element is among its competing phases.", "r²SCAN can give a metal moments that are too large, or that the real one lacks, and can choose the wrong order.", "r²SCAN's large moments on V made several metals' volumes over 5% too large in our tests."], "structure": {"cell": {"a": 2.963, "c": 11.866}, "sites": [["V", "2g", 0, 0, 0.1282], ["V", "2g", 0, 0, 0.3761], ["Mn", "1c", 0.5, 0.5, 0], ["Fe", "1d", 0.5, 0.5, 0.5], ["Fe", "2h", 0.5, 0.5, 0.2502]], "relaxed_in": "r²SCAN", "starting_structure": "a calculated one from the Alexandria database"}, "values": {"filled_shells": {"V 3d": {"electrons_per_atom": 3.9, "centre_eV": -2.31, "lower_mark_eV": -4.2, "upper_mark_eV": -0.7}, "Mn 3d": {"electrons_per_atom": 5.8, "centre_eV": -2.75, "lower_mark_eV": -4.1, "upper_mark_eV": -1.2}, "Fe 3d": {"electrons_per_atom": 6.7, "centre_eV": -3.25, "lower_mark_eV": -4.6, "upper_mark_eV": -1.4}}, "states_at_the_fermi_level_per_eV_per_atom": 0.53, "mean_states_per_eV_per_atom_in_ranges_from_the_fermi_level": {"−1.5 to 0 eV": 0.77, "−0.3 to 0 eV": 0.53, "0 to 0.3 eV": 0.83, "0 to 1.5 eV": 1.38}, "shares_at_the_fermi_level_percent": {"V 3d": 53, "Fe 3d": 24, "Mn 3d": 7, "the rest": 16}, "states_at_the_fermi_level_per_eV_per_atom_of_its_element": {"V 3d": 0.56, "Mn 3d": 0.28, "Fe 3d": 0.34}}, "ground_state": {"method": "r²SCAN", "program": "our DFT code", "energy_above_hull_meV_per_atom": 36, "magnetic_order": "ferrimagnetic"}, "notes_on_the_results": {"notes": ["Within 1.5 eV of the Fermi level the density of states, per eV and atom and averaged over about 0.1 eV, is highest (2.07) at the upper end of that range. Within 1.5 eV of the Fermi level it is lowest (0.47) at −0.55 eV."]}, "run_times": {"this_property": ["Our DFT code, r²SCAN single point with density of states (8 atoms, 432 k-points, 2,904-point k-mesh for the density of states, spin-polarised): 30 s on 16 vCPUs (AMD EPYC)."]}}